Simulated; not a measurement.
{"formula": "IrS2", "space_group": "Pnma", "property": "doping limits", "method": {"name": "r²SCAN supercells of the charged native defects, at one k-point, corrected for their size, and set against HSE06's band edges", "program": "VASP 6.6.1, with our DFT code for the band edges and the permittivity, and pydefect 0.10.1 for the correction", "known_error": "Where two crystals' limits differed by 0.75 eV or more, the one with the lower value had reached the higher measured carrier density in 26 of 26 p-type pairs, mostly against three oxides, and 36 of 47 n-type ones, and in wide gaps the limits can be too hopeful by 0.7 eV or more."}, "notes": ["A limit is the Fermi level at which the first of these native defects costs nothing, and says nothing of whether a dopant dissolves or is shallow."], "caution": "The crystal's structure or ground state is in some doubt; see the notes after the results.", "values": {"host_band_gap_eV": 1.13, "p_type_limit_above_valence_band_eV": -0.78, "n_type_limit_below_conduction_band_eV": -0.5, "growth_for_these_limits": "the best for each doping"}, "structure": {"cell": {"a": 19.949, "b": 3.58, "c": 5.655}, "sites": [["Ir", "4c", 0.0773, 0.25, 0.0733], ["Ir", "4c", 0.3038, 0.25, 0.0588], ["S", "4c", 0.1237, 0.25, 0.4531], ["S", "4c", 0.2633, 0.25, 0.6792], ["S", "4c", 0.3591, 0.25, 0.4366], ["S", "4c", 0.4914, 0.25, 0.723]], "relaxed_in": "r²SCAN", "starting_structure": "a measured one from the Crystallography Open Database"}, "ground_state": {"method": "r²SCAN", "program": "our DFT code", "energy_above_hull_meV_per_atom": 0, "magnetic_order": "none"}, "notes_on_the_results": {"notes": ["The limits are from vacancies of Ir and S; the vacancy of a whole S₂ group; interstitial Ir and S; the antisites Ir on S and S on Ir. Of the sites of S, only three were calculated. Net charges are in brackets, with any spin. The elements' usual charges are no guide here, so each is taken with its electrons paired at growing charges of both signs, up to one that is too great for it, and beyond 4 only as far as its ions' full charges lead. Unpaired electrons are tried where one of those states has a level for them. A listed state needn't be the defect's stable one anywhere in the gap, and at a high charge may include carriers that the host traps beside it. A defect that rebuilds its bonds in a way that wasn't calculated may cost less, which would make a limit too hopeful. No group was calculated as an interstitial. The supercell has 96 atoms, and its images lie 9.1 Å apart. There, at one mean-value k-point, away from Γ, VASP relaxed 137 defect structures with PBEsol, and then, with r²SCAN, each defect's best at each charge that it held. A relaxation stops, often at its first step in the second functional, once it is predicted to gain under 4 meV more in the first or 8 meV in the second, and that gain is counted. One that runs out of steps may have up to 50 meV left. The size correction (after Kumagai and Oba) uses a static permittivity of 14.5 to 18.8 by axis.", "Aligned by the mean electrostatic potential, HSE06's valence-band top lies 0.39 eV below r²SCAN's, and its conduction-band bottom 0.10 eV above r²SCAN's, whose gap is 0.64 eV with the supercell's settings. These values leave out spin–orbit coupling, which hardly changes the ground state's gap. The chemical potentials are bounded by the crystal's competing phases, calculated in our DFT code with r²SCAN at 0 K. Any lower form of its own formula is ignored.", "p-type limit: −0.78 eV, counted from the valence-band top into the gap, and so inside the band. Only with the Fermi level there would interstitial Ir (3+) and interstitial S (2+) cost nothing. This is in the growth that favours p-type doping most, with chemical potentials, counted from the elements at 0 K, of −1.36 eV for Ir and −0.10 eV for S.", "In that growth, with the Fermi level at the valence-band top, the formation energies, in the order in which the donors would pin it, are 2.33 eV for interstitial Ir (3+), 1.55 eV for interstitial S (2+), 2.53 eV for interstitial Ir (2+, spin 1/2), 2.59 eV for the S vacancy (2+), 1.32 eV for S on Ir (+), 2.29 eV for interstitial S (+, spin 1/2), 2.35 eV for the S vacancy (+, spin 1/2), 2.67 eV for interstitial Ir (+), 2.94 eV for the Ir vacancy (+), 6.51 eV for the S₂ vacancy (2+), 4.56 eV for Ir on S (+) and 6.02 eV for the S₂ vacancy (+, spin 1/2). Where a defect costs more at a greater charge, by these energies it never takes that charge with the Fermi level in the gap. Interstitial Ir (3+) has 4 S at 2.18 to 2.29 Å and 1 Ir at 2.63 Å.", "n-type limit: −0.50 eV, counted from the conduction-band bottom into the gap, and so inside the band. Only with the Fermi level there would the Ir vacancy (3−) cost nothing. This is in the growth that favours n-type doping most, with chemical potentials, counted from the elements at 0 K, of −0.37 eV for Ir and −0.60 eV for S, in equilibrium with solid Ir₂S₃ from the Materials Project.", "In that growth, with the Fermi level at the conduction-band bottom, the formation energies, in the order in which the acceptors would pin it, are 1.50 eV for the Ir vacancy (3−), 1.52 eV for the Ir vacancy (2−, spin 1/2), 1.87 eV for the S vacancy (2−), 2.99 eV for interstitial Ir (3−), 3.15 eV for Ir on S (3−), 3.59 eV for S on Ir (3−), 2.76 eV for interstitial Ir (2−, spin 1/2), 3.24 eV for Ir on S (2−, spin 1/2), 1.78 eV for the Ir vacancy (−, spin 1), 1.79 eV for the S vacancy (−, spin 1/2), 3.64 eV for S on Ir (2−, spin 1/2), 1.86 eV for Ir on S (−), 3.86 eV for interstitial S (2−), 4.35 eV for the S₂ vacancy (2−), 2.73 eV for interstitial Ir (−), 3.68 eV for interstitial S (−, spin 1/2), 3.92 eV for S on Ir (−) and 4.28 eV for the S₂ vacancy (−, spin 1/2). Where a defect costs more at a greater charge, by these energies it never takes that charge with the Fermi level in the gap. Around the Ir vacancy (3−), its 6 nearest S (at first 2.29 to 2.40 Å away) move about 0.05 Å inwards.", "The Ir vacancy (3+), the Ir vacancy (2+), the S vacancy (4+), the S vacancy (3+), the S₂ vacancy (4+), the S₂ vacancy (3+), interstitial S (4+), interstitial S (3+), Ir on S (3+), Ir on S (2+), S on Ir (3+) and S on Ir (2+) are left out, since each doesn't hold that charge here, and takes electrons from the valence band or from distant atoms. The S vacancy (4−), the S vacancy (3−), the S₂ vacancy (4−), the S₂ vacancy (3−), interstitial S (4−), interstitial S (3−), S on Ir (5−) and S on Ir (4−) are left out, since each doesn't hold that charge here, and gives electrons to the conduction band or to distant atoms. Whether a defect holds a charge was tested only in PBEsol or r²SCAN, so a state that is left out might be held with the Fermi level between r²SCAN's band edge and HSE06's. Both limits lie beyond r²SCAN's own band edges, so such a state could pin the Fermi level sooner. A hole or an electron in a wide orbital that is made of a band's own states is taken to move with that band's edge from r²SCAN to HSE06. The formation energies above include that change, which is 1.58 eV for the Ir vacancy (+), 0.79 eV for the S vacancy (2+), 0.39 eV for the S vacancy (+, spin 1/2), 1.58 eV for the S₂ vacancy (2+), 0.79 eV for the S₂ vacancy (+, spin 1/2), 0.79 eV for Ir on S (+), 0.20 eV for the S vacancy (2−), 0.10 eV for the S vacancy (−, spin 1/2), 0.20 eV for the S₂ vacancy (2−), 0.20 eV for interstitial Ir (3−), 0.10 eV for interstitial Ir (2−, spin 1/2), 0.20 eV for interstitial S (2−) and 0.10 eV for Ir on S (2−, spin 1/2). Far inside a band, a charge state that wasn't calculated can form first. So may one that the defect doesn't hold at the band's edge. Such a limit can therefore be too hopeful, by up to about 1 eV.", "The remaining notes are on the crystal's structure and ground state.", "Only estimates put some other structures of this formula higher, so one may still be lower. They rest partly on stored DFT results in our DFT code's r²SCAN, and partly on a structure that a learned potential relaxed, and DFT didn't.", "At its size, the gap in r²SCAN is typically 20 to 40% too narrow, by our tests, and can be under half the real one."]}, "run_times": {"this_property": ["Our DFT code, r²SCAN single point (24 atoms, 24 k-points): 14 s on 4 vCPUs (AMD EPYC).", "Our DFT code, HSE06 single point with band energies (24 atoms, 42 k-points, bands at 4 k-points): 3.2 min on 32 vCPUs (AMD EPYC).", "Our DFT code, r²SCAN single point with band energies (24 atoms, 80 k-points, bands at 4 k-points): 9 s on 16 vCPUs (AMD EPYC).", "Our DFT code, r²SCAN DFPT Γ-point phonons, permittivity and Born charges with their ground state (24 atoms, 96 k-points, further k-points of its own for the field's response): 4.4 min on 16 vCPUs (AMD EPYC).", "pydefect, finite-size charge corrections, 170 runs: 2 to 4 s each on 4 vCPUs, summing to 7.4 min.", "Its runs, timed or not, include those on the perfect crystal, and any on an element, but not those behind its hull of competing phases."]}}